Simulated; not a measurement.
{"layers_of": "Me-amd", "formula": "C4H9N2", "series": "Only the coverage changes.", "abbreviations": {"Me-amd": "N,N'-dimethylacetamidinate, C4H9N2"}, "face": "Ni₂Al₃(10-11)", "about": "Part of a network of reactions for the thermal atomic layer deposition of Ni2Al3 on itself. The slab was cut from the crystal at rev-vdW-DF2's lattice (a = 4.023, c = 4.895 Å), and is 8.5 Å thick, with its lowest 56% of atoms held and Al outermost. In rev-vdW-DF2 it had the lowest surface energy of 27 endings of 9 low-index faces that aren't polar, each in its smallest cell, at chemical potentials midway between those of the film's equilibria with its two neighbouring solids. In rev-vdW-DF2's tests of this slab with Cl, CO and an adatom, a finer k-mesh than the energies' moved an energy of adsorption by up to 0.01 eV (0.9%), a wider cell (where the site was the same) by 0.01 eV (0.9%), and more held layers by 0.04 eV (2.9%), where the percentages are of those energies' mean size.", "method": "Plane-wave PAW DFT in our DFT code. rev-vdW-DF2 made the structures and vibrations, from starts that learned potentials proposed, and r²SCAN+rVV10, optB88-vdW and RPBE are single points on those structures. optB88-vdW is close kin to rev-vdW-DF2, so their agreement shows little. RPBE has no dispersion, so it binds large fragments too weakly, to the slab and to each other. A star marks what is adsorbed. Energies are electronic, with no zero-point energy unless they say so. PET-MAD ran with D3 dispersion. The slab is Al60Ni30, with its lowest 50 atoms held, in a cell of 1.21 nm² by 27.5 Å, with a dipole correction. Its k-mesh is 2×2 shifted for structures and 3×3 for energies, which are extrapolated from a Gaussian smearing of 0.2 eV. Each energy had a search for lower electronic states. rev-vdW-DF2's also tested for a magnet, and the other methods have spin only where it found one. Each layer is the lowest that was found with every copy whole and touching the slab, and with no atom of the slab over about 1.8 Å from its site. It has to repeat with the cell, so an order that doesn't fit is missed. Copies may not come within bonding distance, of about 1.25 single bonds, except by metal, Si or B atoms, or as bare P. Nothing here tests a layer against breaking up, or against a compound of the film. The cell holds only a few copies, and some counts can't pack evenly in it. So where the binding jumps, and by how much, depends on the cell as well as on the ligand. ", "known_errors": ["Against 9 binding energies of H, O and small molecules on Ru, Rh and Ir, derived from measurements, the mean absolute error was 0.33 eV (29% of the mean size) in rev-vdW-DF2, 0.49 (43%) in r²SCAN+rVV10, 0.33 (29%) in optB88-vdW and 0.29 (25%) in RPBE. In rev-vdW-DF2, all of them were too strong. RPBE's error is mostly that of NH₃ and two alkanes, which it binds too weakly or not at all. In rev-vdW-DF2, 7 differences between them of over 0.2 eV (0.61 on average) were 25% off, and 100% had the right sign. So rev-vdW-DF2 missed our pass mark (0.2 eV and 25%, with differences under 50% off and 85% right in sign). Trends between faces are barely tested. No measured case had a halogen, a precursor or a large ligand, or was on Mo or a compound.", "Against the 7 densest layers seen in vacuum on Ru and Rh, the mean absolute error was 0.10 of a layer (17% of the mean size) in rev-vdW-DF2, 0.14 (23%) in r²SCAN+rVV10, 0.10 (17%) in optB88-vdW and 0.08 (14%) in RPBE. Ours end where one more molecule binds by under 30 kT, partly at assumed temperatures, and Cl's and Br's were 56% and 31% too dense in rev-vdW-DF2, though slow sticking may limit the measured ones. Against 2 measured falls of binding with coverage on Ru, the mean absolute error was 0.18 eV (41% of the mean size) in rev-vdW-DF2, 0.15 (34%) in r²SCAN+rVV10, 0.18 (40%) in optB88-vdW and 0.07 (16%) in RPBE. So rev-vdW-DF2 met our pass mark (20% in the layers, and 0.2 eV and 50% in the falls). No measured case was of a large ligand, or on Mo or a compound.", "For 42 random fragments and faces, a search twice as long from another seed differed by 0.010 eV a copy on average over 216 counts (4% of their mean change with coverage), and 0.24 at worst, where no atom of the slab had moved by over 0.8 Å. Where one had, it was 0.037 eV a copy on average over 69 counts (11% of their mean change with coverage), and 0.23 at worst.", "In 54 random cases with no spin in the narrower cells, VASP's r²SCAN+rVV10 gave the changes in a copy's mean energy with coverage within 0.011 eV of this program's on average (2.4% of their mean size), and 0.05 eV at worst."], "search": "At each count the learned potential PET-MAD began 48 to 96 relaxations, of ordered and random arrangements and of changes to the lowest. Another learned potential also ranked the lowest, with short anneals. DFT relaxed up to 5 of each count, and a lower one may exist.", "reaction": "4 CH4(g) + 2 NH3(g) → Me-amd* + 6.5 H2(g)", "how_to_read": "A further copy's energy is the mean for those added since the row before. Structures have z from the clean slab's highest atom, and leave out H. Distances between copies leave out H.", "clean_face_in_rev-vdW-DF2": {"sides_Å": [[11.72, 0.0], [-5.55, 10.32]], "repeats_of_its_smallest_cell": 5, "work_function_eV": 3.87, "highest_atoms_Å": "Ni -1.27 9.65 -1.27; Ni 0.83 1.39 -1.27; Ni 2.19 7.58 -1.27; Ni 5.64 5.52 -1.28; Ni 9.09 3.45 -1.27; Ni 6.43 2.92 -1.21; Ni 2.98 4.98 -1.21; Ni 9.88 0.86 -1.21; Ni -3.93 9.11 -1.21; Ni -0.48 7.05 -1.21; Al 5.34 1.11 0.00; Al 1.90 3.17 0.00; Al 3.25 9.36 0.00; Al 6.70 7.30 0.00; Al -1.56 5.23 0.00; Al 7.98 1.59 -0.06; Al 4.53 3.67 -0.06; Al 5.88 9.85 -0.06; Al -2.38 7.78 -0.06; Al 1.07 5.72 -0.06; Al 0.63 8.89 -0.01; Al 2.72 0.63 0.00; Al 4.08 6.82 0.00; Al 7.53 4.76 -0.01; Al -0.73 2.70 -0.01"}, "layers": [{"copies": 1, "per_nm²": 0.8, "each_further_copy_eV": {"rev-vdW-DF2": 1.85, "r²SCAN+rVV10": 2.29, "optB88-vdW": 1.67, "RPBE": 3.59, "range": "1.92 eV, 82% of their mean size (0.62 eV without RPBE)", "signs": "agree"}, "in_rev-vdW-DF2": {"copies_by_their_bonds": {"N to 1 Al (×2)": 1}, "bonds_to_the_slab_Å": {"N–Al": "1.95 to 1.96"}, "mean_bader_charge_e": -0.98, "work_function_eV": 2.98, "largest_move_of_a_slab_atom_Å": 0.37, "structure_Å": "C 5.46 3.17 2.94; N 4.85 4.23 2.13; C 4.41 5.32 2.77; C 4.55 5.39 4.27; N 3.85 6.35 2.11; C 3.20 7.39 2.90"}}, {"copies": 2, "per_nm²": 1.7, "each_further_copy_eV": {"rev-vdW-DF2": 1.92, "r²SCAN+rVV10": 2.39, "optB88-vdW": 1.72, "RPBE": 3.72, "range": "2.00 eV, 82% of their mean size (0.67 eV without RPBE)", "signs": "agree"}, "mean_of_all_copies_eV": {"rev-vdW-DF2": 1.88, "r²SCAN+rVV10": 2.34, "optB88-vdW": 1.69, "RPBE": 3.66}, "in_rev-vdW-DF2": {"copies_by_their_bonds": {"N to 1 Al (×2)": 2}, "bonds_to_the_slab_Å": {"N–Al": "1.96"}, "to_the_nearest_other_copy_Å": "4.02", "mean_bader_charge_e": -1.0, "work_function_eV": 2.41, "largest_move_of_a_slab_atom_Å": 0.39, "structure_Å": "C 5.67 3.29 2.93; N 4.91 4.26 2.14; C 4.36 5.29 2.79; C 4.45 5.33 4.30; N 3.74 6.28 2.12; C 2.94 7.23 2.89; C 3.62 -0.17 2.89; N 2.40 0.08 2.12; C 1.24 0.16 2.79; C 1.23 0.26 4.30; N 0.07 0.16 2.14; C -1.15 0.36 2.93"}}, {"copies": 3, "per_nm²": 2.5, "each_further_copy_eV": {"rev-vdW-DF2": 2.15, "r²SCAN+rVV10": 2.61, "optB88-vdW": 1.86, "RPBE": 4.51, "range": "2.65 eV, 95% of their mean size (0.75 eV without RPBE)", "signs": "agree"}, "mean_of_all_copies_eV": {"rev-vdW-DF2": 1.97, "r²SCAN+rVV10": 2.43, "optB88-vdW": 1.75, "RPBE": 3.94}, "in_rev-vdW-DF2": {"copies_by_their_bonds": {"N to 1 Al (×2)": 3}, "bonds_to_the_slab_Å": {"N–Al": "1.96 to 1.98"}, "to_the_nearest_other_copy_Å": "3.11 to 3.86", "mean_bader_charge_e": -1.01, "work_function_eV": 2.07, "largest_move_of_a_slab_atom_Å": 0.35, "structure_Å": "C 8.70 0.99 2.92; N 8.27 2.13 2.10; C 8.13 3.31 2.73; C 8.60 3.44 4.16; N 7.61 4.37 2.11; C 7.29 5.55 2.92; C 4.84 2.96 2.95; N 4.51 4.12 2.12; C 4.01 5.20 2.72; C 3.56 5.09 4.17; N 3.86 6.37 2.08; C 3.46 7.53 2.89; C -1.11 7.51 2.89; N -1.97 8.41 2.12; C -2.54 9.43 2.76; C -2.43 9.49 4.27; N -3.19 10.39 2.09; C -4.10 11.26 2.84"}}, {"copies": 4, "per_nm²": 3.3, "each_further_copy_eV": {"rev-vdW-DF2": 3.01, "r²SCAN+rVV10": 3.46, "optB88-vdW": 2.71, "RPBE": 5.88, "range": "3.17 eV, 84% of their mean size (0.75 eV without RPBE)", "signs": "agree"}, "mean_of_all_copies_eV": {"rev-vdW-DF2": 2.23, "r²SCAN+rVV10": 2.69, "optB88-vdW": 1.99, "RPBE": 4.42}, "in_rev-vdW-DF2": {"copies_by_their_bonds": {"N to 1 Al (×2)": 4}, "bonds_to_the_slab_Å": {"N–Al": "1.97 to 2.00"}, "to_the_nearest_other_copy_Å": "2.96 to 2.97", "mean_bader_charge_e": -1.01, "work_function_eV": 1.81, "largest_move_of_a_slab_atom_Å": 0.38, "structure_Å": "C 0.36 9.38 3.05; N 0.72 8.30 2.15; C 1.26 7.23 2.74; C 1.49 7.24 4.24; N 1.64 6.16 2.04; C 2.48 5.18 2.72; C -2.75 11.88 2.85; N -2.73 10.63 2.10; C -2.60 9.48 2.78; C -2.59 9.55 4.30; N -2.45 8.30 2.16; C -2.35 7.10 2.99; C -0.68 3.47 2.97; N -0.58 2.25 2.16; C -0.43 1.08 2.79; C -0.42 1.03 4.31; N -0.29 -0.07 2.12; C -0.26 -1.32 2.88; C 8.34 1.20 3.09; N 7.95 2.26 2.17; C 7.41 3.34 2.75; C 7.20 3.36 4.25; N 7.02 4.40 2.03; C 6.17 5.37 2.70"}}, {"copies": 5, "per_nm²": 4.1, "each_further_copy_eV": {"rev-vdW-DF2": 5.27, "r²SCAN+rVV10": 5.58, "optB88-vdW": 5.1, "RPBE": 9.14, "range": "4.04 eV, 64% of their mean size (0.48 eV without RPBE)", "signs": "agree"}, "mean_of_all_copies_eV": {"rev-vdW-DF2": 2.84, "r²SCAN+rVV10": 3.27, "optB88-vdW": 2.61, "RPBE": 5.37}, "in_rev-vdW-DF2": {"copies_by_their_bonds": {"N to 1 Al (×2)": 5}, "bonds_to_the_slab_Å": {"N–Al": "1.95 to 2.04"}, "to_the_nearest_other_copy_Å": "2.89 to 2.93", "mean_bader_charge_e": -1.0, "work_function_eV": 1.7, "largest_move_of_a_slab_atom_Å": 0.44, "structure_Å": "C 0.30 10.09 2.52; N 0.68 8.82 1.95; C 0.88 7.77 2.73; C 0.89 7.99 4.25; N 1.09 6.55 2.20; C 1.19 5.44 3.12; C -3.16 11.68 2.96; N -2.87 10.51 2.13; C -2.54 9.38 2.78; C -2.49 9.43 4.29; N -2.24 8.24 2.13; C -1.96 7.05 2.94; C -0.76 3.10 3.10; N -0.68 1.97 2.20; C -0.48 0.76 2.76; C -0.54 0.56 4.28; N -0.26 -0.30 2.00; C 0.14 -1.56 2.60; C 3.73 7.39 3.10; N 3.97 6.28 2.19; C 4.22 5.09 2.77; C 4.24 4.97 4.29; N 4.51 4.01 2.05; C 4.97 2.80 2.70; C 8.38 1.17 3.12; N 8.15 2.26 2.18; C 7.91 3.46 2.74; C 7.89 3.62 4.26; N 7.62 4.52 2.00; C 7.13 5.74 2.61"}}, {"copies": 6, "per_nm²": 5.0, "each_further_copy_eV": {"rev-vdW-DF2": 8.22, "r²SCAN+rVV10": 9.02, "optB88-vdW": 8.0, "RPBE": 11.42, "range": "3.42 eV, 37% of their mean size (1.02 eV without RPBE)", "signs": "agree"}, "mean_of_all_copies_eV": {"rev-vdW-DF2": 3.73, "r²SCAN+rVV10": 4.23, "optB88-vdW": 3.51, "RPBE": 6.38}, "in_rev-vdW-DF2": {"copies_by_their_bonds": {"N to 1 Al (×2)": 4, "N to 1 Al": 2}, "bonds_to_the_slab_Å": {"N–Al": "1.90 to 2.08"}, "to_the_nearest_other_copy_Å": "2.67 to 2.94", "mean_bader_charge_e": -0.94, "work_function_eV": 2.31, "largest_move_of_a_slab_atom_Å": 0.6, "structure_Å": "C 11.06 3.08 2.90; N 11.02 1.85 2.14; C 11.00 0.68 2.77; C 10.76 0.56 4.27; N 11.12 -0.46 2.08; C 11.07 -1.69 2.86; C 4.92 0.60 2.89; N 5.09 1.71 1.99; C 5.15 2.89 2.61; C 5.32 2.91 4.11; N 5.03 4.01 1.90; C 5.02 5.32 2.51; C 2.52 8.56 2.38; N 1.09 8.68 2.42; C 0.56 8.67 3.70; C 1.37 9.15 4.90; N -0.69 8.36 3.89; C -1.30 8.54 5.18; C 8.03 1.33 2.90; N 8.06 2.54 2.11; C 8.05 3.74 2.71; C 8.29 3.91 4.20; N 7.88 4.85 1.98; C 7.86 6.12 2.69; C 3.07 6.10 5.19; N 2.45 6.28 3.91; C 1.19 5.97 3.73; C 0.40 5.50 4.95; N 0.65 5.95 2.46; C -0.78 6.07 2.43; C 2.31 -1.02 2.43; N 2.29 0.31 1.87; C 2.16 1.41 2.60; C 2.01 1.38 4.11; N 2.21 2.60 2.00; C 2.39 3.71 2.90"}}], "denser_layers": "The search stopped once further copies bound over 3.5 eV more weakly than a lone one on PET-MAD. Beyond 5 in the cell further copies bind over 3.5 eV more weakly than a lone one in rev-vdW-DF2, so those rows are forced packings. A real layer may saturate well before that.", "whether_the_methods_agree_on_further_copies": {"margin_eV": 0.05, "on_each_member's_sign": {"agree": 6, "disagree": 0}, "on_each_pair's_order": {"agree": 15, "disagree": 0}}, "run_times": ["a search for a fragment's layers with the learned potential PET-MAD (195 atoms): 6,422 s on 16 vCPUs (Intel Xeon).", "anneals by molecular dynamics, and relaxations with a learned potential, and not DFT, 6 runs (105 to 180 atoms): 94 to 197 s each on one shared H100.", "relaxations with a learned potential, and not DFT, 6 runs (105 to 180 atoms): 2 to 7 s each on one shared H100.", "rev-vdW-DF2 relaxation of a slab in our DFT code, 26 runs (90 to 180 atoms): 31 to 951 s each on 16 vCPUs (AMD EPYC, Intel Xeon).", "rev-vdW-DF2 single point on a slab in our DFT code, with a search for lower electronic states, 8 runs (90 to 180 atoms): 22 to 1,818 s each on 16 vCPUs (AMD EPYC, Intel Xeon).", "r²SCAN+rVV10 single point on a slab in our DFT code, with a search for lower electronic states, 7 runs (90 to 180 atoms): 149 to 233 s each on 16 vCPUs (AMD EPYC, Intel Xeon).", "optB88-vdW single point on a slab in our DFT code, with a search for lower electronic states, 7 runs (90 to 180 atoms): 71 to 205 s each on 16 vCPUs (AMD EPYC, Intel Xeon).", "RPBE single point on a slab in our DFT code, with a search for lower electronic states, 7 runs (90 to 180 atoms): 40 to 205 s each on 16 vCPUs (AMD EPYC, Intel Xeon)."]}